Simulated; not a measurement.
{"formula": "NiCu14Si", "space_group": "Amm2", "property": "plasma frequency and Fermi velocity", "method": {"name": "r²SCAN", "program": "The DFT code and BoltzTraP2 26.3.1", "known_error": "In our tests on 28 metals, its plasma frequencies missed the measured ones by 13% in the median and were mostly too high, most of all in the magnets Fe and FeSn, at 1.7 and 2.6 times the measured."}, "notes": ["BoltzTraP2 interpolated the bands from 10634 irreducible k-points. The sums over the Fermi surface are at 300 K, without spin–orbit coupling. The plasma frequency is Drude's, unscreened. All electrons are taken to have one mean free path λ, which isn't calculated. Correlations that make electrons heavier are left out."], "structure": {"cell": {"a": 8.279, "b": 4.996, "c": 8.8}, "sites": [["Ni", "2a", 0, 0, 0], ["Cu", "2b", 0.5, 0, 0.1736], ["Cu", "2b", 0.5, 0, 0.6722], ["Cu", "4c", 0.2481, 0, 0.3383], ["Cu", "4c", 0.2529, 0, 0.8379], ["Cu", "4d", 0, 0.2499, 0.7518], ["Cu", "4e", 0.5, 0.2487, 0.4236], ["Cu", "8f", 0.248, 0.2496, 0.0872], ["Si", "2a", 0, 0, 0.5022]], "relaxed_in": "r²SCAN", "starting_structure": "a calculated one from the Alexandria database"}, "values": {"plasma_frequency_eV": 5.59, "rms_fermi_velocity_1e5_m_per_s": 6.42, "resistivity_times_mean_free_path_1e-16_ohm_m2": 10.8, "lowest_plasma_frequency_eV": 5.52, "highest_plasma_frequency_eV": 5.64, "resistivity_times_mean_free_path_along_best_axis_1e-16_ohm_m2": 10.7, "resistivity_times_mean_free_path_along_worst_axis_1e-16_ohm_m2": 11.0}, "ground_state": {"method": "r²SCAN", "program": "dft", "energy_above_hull_meV_per_atom": 31, "magnetic_order": "none"}, "notes_on_the_results": {"notes": ["The plasma frequency is 5.64 eV along c, 5.60 along b and 5.52 along a, with a root mean square of 5.59. On their own k-mesh, these sums have 0.33 states per eV and atom at the Fermi level.", "The resistivity times λ is 10.7 × 10⁻¹⁶ Ω m² along c, 10.7 along a and 11.0 along b, with a harmonic mean of 10.8."]}, "run_times": {"this_property": ["r²SCAN single point with band energies, 38 runs (16 atoms, 256 k-points): from 38 s (bands at 90 k-points) to 3.1 min (bands at 505 k-points) on 16 vCPUs, summing to 59 min.", "BoltzTraP2, band interpolation and Boltzmann transport, 4 runs (16 atoms, 7 bands): from 7 s (90 irreducible k-points) to 17 s (1,358 irreducible k-points) on 4 vCPUs (AMD EPYC), summing to 41 s.", "BoltzTraP2, band interpolation and Boltzmann transport, 2 runs (16 atoms, 7 bands): 44 s (3,645 irreducible k-points) and 7.4 min (10,634 irreducible k-points) on 32 vCPUs (AMD EPYC).", "Together these used 20 vCPU-hours."]}}